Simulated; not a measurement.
{"material": "amorphous SiO₂/largely crystalline HfO₂ with an oxide layer of 75% In and 25% Mg", "family": "dipole layers between amorphous silica and largely crystalline hafnia", "design": {"dopant": "Mg", "codopant": "In", "share": 75}, "added_cations_1e14_per_cm2": {"In": 5.44, "Mg": 1.81}, "method": "Learned potentials made this structure. NEP89 quenched the two films, and PET-MAD relaxed them, and then, with every mass set to 25 u, melted the middle of the stack at 5000 K, held it at 3200 K for 4.5 ps, cooled it to 1400 K in 9 ps and then to 100 K, and relaxed it. r²SCAN at 500 eV (PAW, Γ point, dipole correction) then relaxed it for up to 12 steps, towards 0.12 eV/Å. Atoms tagged 0 stayed where the potentials put them, and those tagged 2 moved as one body. The undoped stacks' and crystalline oxides' values were calculated beforehand in the DFT code, with the same PAW files. A threshold shift is the vacuum step of a blank, which is the same stack with a layer of HfO₂, less this stack's.", "check_against_measurements": "This method missed its check: for six elements, differences between mean shifts were 0.32 V off, where 0.25 was allowed and predicting no change gives 0.44. That supports a large change's direction, and not its size. The other quantities are unchecked. No measured shift was compared for In.", "limits": "There is no silicon channel, gate metal or fixed charge, and the layer was put at the interface by hand. The potentials have no explicit long-range electrostatics. PET-MAD's energies favour large dipoles more than r²SCAN's do, so it probably exaggerates differences between layers. The slab's free faces can set its gap. The melt's height is fixed by an assumed volume for each oxide, which the added thickness mostly repeats.", "note": "This is one small glass. Its step scatters from glass to glass by 0.6 to 1.2 V, depending on the layer, so only the mean of many is a prediction. A state's shares are as the DFT code divides it among the atoms, and another division would give other shares.", "zero_of_the_shifts": "The blank only adds HfO₂ to HfO₂, which should shift nothing, yet its vacuum step lies 0.26 ± 0.05 V from that of the stack with no layer, for an unknown cause. So the zero of these shifts is unsure by about that much, and those from the blank were mostly more negative than the measured ones.", "threshold_shift_of_all_cells_V": {"mean": -0.276, "standard_error": 0.065, "cells": 128, "mean_from_the_stack_with_no_layer": -0.012}, "r2SCAN": {"vacuum_step_hafnia_less_silica_eV": -1.462, "slab_gap_eV": 2.507, "highest_filled_state_shares": {"Si": 0.0, "O": 0.95, "Hf": 0.01, "In": 0.04, "Mg": 0.0}, "lowest_empty_state_shares": {"Si": 0.02, "O": 0.49, "Hf": 0.06, "In": 0.43, "Mg": 0.0}, "threshold_shift_V": 0.069, "largest_force_left_eV_per_angstrom": 0.096, "dopants": {"In": {"effective_coordination_number": 4.42, "oxygen_bond_angstrom": 2.118, "share_of_its_oxygens_on_Si": 0.48, "share_of_its_oxygens_on_Hf": 0.65}, "Mg": {"effective_coordination_number": 3.89, "oxygen_bond_angstrom": 1.992, "share_of_its_oxygens_on_Si": 1.0, "share_of_its_oxygens_on_Hf": 0.0}}, "Si_O_Si_bridges": 41, "oxygens_on_one_Si": 14, "O_O_bonds": 0}, "structure_from_the_learned_potentials": {"cell_angstrom": [10.5, 10.5, 28.0], "elements": "Si O O O O O O O O O Si Si O Si O O O O O Si O O Si Si Si O O Si O O O O O Si Si Si Si O O O Si O Si O O Si O Si O O O O O O O Si Si O O Si O Si Si O O Si O O O O O Si Hf Hf O Hf Hf O O O Hf O Hf O O O O O O O O O O O Hf Hf O O O O O O O O O O O Hf O O O Hf O Hf Hf O Hf O O Hf O Hf Hf O O Hf O O Hf O O Hf Hf O Hf O O O Hf O Hf O O Hf O O O O In In In In O Mg Mg O O O O In In O O", "tags": "0100100000001111101000011001101000111101010101101010101100100110000111101112121222122222222111221122211212211212121112121222111221112121111212211111111111111111111", "positions_angstrom": [[1.001, 0.464, 6.021], [0.637, 9.566, 9.947], [0.733, 9.462, 5.395], [10.414, 1.648, 5.68], [2.515, 10.177, 11.745], [9.079, 9.995, 8.359], [3.467, 5.588, 7.234], [7.79, 6.24, 5.033], [2.524, 7.428, 5.408], [0.857, 7.606, 7.346], [3.625, 1.691, 6.485], [9.263, 5.832, 5.616], [0.549, 2.216, 11.955], [3.962, 9.478, 11.303], [9.05, 3.645, 17.525], [8.576, 1.774, 12.24], [8.158, 6.179, 11.14], [1.061, 4.887, 7.583], [10.377, 9.964, 12.499], [0.24, 6.236, 7.976], [2.949, 3.075, 6.972], [9.174, 3.035, 7.713], [0.988, 7.881, 5.744], [9.17, 5.361, 10.208], [2.89, 4.33, 13.374], [4.939, 6.402, 5.085], [7.831, 2.153, 5.655], [9.941, 9.522, 14.036], [10.394, 6.241, 9.567], [4.55, 7.909, 7.166], [5.064, 1.772, 10.126], [6.599, 3.22, 7.713], [0.977, 0.293, 7.627], [2.572, 4.368, 7.846], [9.568, 2.294, 11.068], [10.478, 0.127, 8.91], [2.487, 7.352, 12.721], [7.449, 9.237, 10.295], [10.41, 6.859, 5.024], [6.243, 7.441, 11.94], [3.802, 6.824, 6.2], [7.947, 2.472, 10.025], [9.294, 2.764, 6.089], [8.077, 4.903, 9.111], [5.089, 1.95, 5.817], [6.487, 6.245, 10.851], [2.769, 4.046, 9.423], [7.906, 3.385, 8.69], [1.606, 3.856, 14.268], [3.947, 0.714, 7.719], [5.445, 9.988, 11.888], [9.305, 6.053, 7.24], [10.248, 1.484, 9.759], [6.349, 5.993, 7.195], [2.565, 5.746, 12.657], [6.795, 8.934, 11.779], [7.565, 9.588, 8.689], [6.233, 4.165, 5.258], [1.203, 7.847, 11.855], [6.339, 5.727, 5.589], [6.504, 0.295, 8.463], [4.951, 0.544, 8.993], [1.024, 9.416, 11.495], [2.498, 0.951, 5.574], [7.126, 8.416, 7.67], [6.422, 2.822, 6.126], [9.533, 4.225, 5.364], [2.401, 7.793, 14.272], [5.896, 6.972, 9.475], [5.77, 4.842, 11.068], [4.247, 9.743, 9.723], [5.906, 7.376, 7.9], [2.013, 2.127, 18.96], [8.706, 2.355, 18.965], [5.482, 5.856, 17.739], [8.921, 7.254, 22.548], [5.422, 0.344, 18.399], [1.918, 8.508, 20.963], [7.935, 7.261, 18.536], [1.921, 0.533, 21.158], [3.67, 9.92, 21.447], [5.42, 8.508, 20.965], [8.979, 5.529, 18.366], [0.174, 6.104, 22.971], [3.67, 3.297, 22.918], [8.921, 5.781, 21.162], [0.17, 8.544, 22.92], [5.419, 3.257, 20.962], [7.166, 3.296, 22.917], [7.17, 8.546, 22.923], [3.672, 0.857, 22.972], [10.108, 7.974, 14.438], [5.379, 8.922, 17.595], [0.857, 7.276, 18.327], [3.671, 4.669, 21.447], [0.17, 9.918, 21.45], [0.022, 2.136, 15.573], [6.055, 1.68, 13.702], [0.171, 3.295, 22.916], [7.17, 0.856, 22.976], [1.921, 3.258, 20.962], [2.292, 8.736, 16.708], [0.097, 1.999, 19.36], [3.671, 6.106, 22.974], [3.399, 7.25, 18.96], [8.92, 8.508, 20.965], [5.422, 0.532, 21.158], [10.408, 0.419, 16.624], [3.676, 4.569, 19.372], [5.419, 5.783, 21.158], [3.126, 3.354, 12.106], [7.17, 9.919, 21.452], [8.885, 10.386, 14.985], [1.922, 7.253, 22.545], [5.42, 3.628, 18.711], [8.842, 0.569, 17.879], [4.809, 2.196, 15.144], [8.92, 0.532, 21.162], [7.063, 9.812, 19.365], [5.421, 2.004, 22.545], [6.674, 1.967, 18.802], [8.92, 2.004, 22.547], [5.42, 7.254, 22.548], [7.169, 6.107, 22.972], [3.716, 9.945, 19.361], [0.743, 7.505, 16.068], [7.323, 4.503, 19.298], [0.171, 0.856, 22.972], [1.922, 2.005, 22.545], [10.004, 5.854, 16.544], [0.192, 9.629, 19.428], [2.028, 8.971, 18.697], [7.169, 4.669, 21.447], [9.972, 8.899, 16.964], [0.172, 4.669, 21.446], [4.107, 1.953, 18.741], [0.14, 5.022, 19.371], [5.148, 9.074, 14.615], [8.875, 9.065, 18.737], [1.923, 5.783, 21.155], [2.023, 5.653, 18.644], [3.666, 8.547, 22.917], [8.92, 3.258, 20.963], [5.41, 7.539, 18.856], [1.798, 3.665, 17.745], [3.12, 1.242, 14.714], [4.196, 4.301, 14.373], [3.732, 7.974, 11.854], [6.796, 10.232, 14.672], [6.633, 1.624, 11.66], [3.282, 9.589, 15.111], [1.181, 1.725, 13.84], [9.948, 4.006, 10.778], [1.51, 3.566, 10.9], [4.373, 3.67, 10.544], [5.592, 0.838, 16.379], [0.832, 10.242, 14.777], [2.258, 5.893, 16.542], [5.068, 3.509, 16.696], [0.436, 4.027, 16.169], [4.22, 5.375, 16.193], [1.65, 0.546, 17.724], [7.743, 9.452, 12.937]]}, "structure_after_r2SCAN": {"cell_angstrom": [10.5, 10.5, 28.0], "elements": "Si O O O O O O O O O Si Si O Si O O O O O Si O O Si Si Si O O Si O O O O O Si Si Si Si O O O Si O Si O O Si O Si O O O O O O O Si Si O O Si O Si Si O O Si O O O O O Si Hf Hf O Hf Hf O O O Hf O Hf O O O O O O O O O O O Hf Hf O O O O O O O O O O O Hf O O O Hf O Hf Hf O Hf O O Hf O Hf Hf O O Hf O O Hf O O Hf Hf O Hf O O O Hf O Hf O O Hf O O O O In In In In O Mg Mg O O O O In In O O", "tags": "0100100000001111101000011001101000111101010101101010101100100110000111101112121222122222222111221122211212211212121112121222111221112121111212211111111111111111111", "positions_angstrom": [[1.001, 0.464, 6.021], [0.728, 9.599, 9.888], [0.733, 9.462, 5.395], [10.414, 1.648, 5.68], [2.605, 10.255, 11.719], [9.079, 9.995, 8.359], [3.467, 5.588, 7.234], [7.79, 6.24, 5.033], [2.524, 7.428, 5.408], [0.857, 7.606, 7.346], [3.625, 1.691, 6.485], [9.263, 5.832, 5.616], [0.67, 2.304, 11.888], [4.043, 9.552, 11.253], [9.307, 3.948, 17.374], [8.668, 1.821, 12.218], [8.176, 6.204, 11.136], [1.061, 4.887, 7.583], [10.441, 10.091, 12.376], [0.24, 6.236, 7.976], [2.949, 3.075, 6.972], [9.174, 3.035, 7.713], [0.988, 7.881, 5.744], [9.168, 5.376, 10.196], [3.029, 4.492, 13.278], [4.939, 6.402, 5.085], [7.831, 2.153, 5.655], [10.078, 9.721, 13.94], [10.397, 6.258, 9.563], [4.55, 7.909, 7.166], [5.077, 1.804, 10.085], [6.599, 3.22, 7.713], [0.977, 0.293, 7.627], [2.572, 4.368, 7.846], [9.672, 2.318, 11.069], [10.479, 0.134, 8.898], [2.581, 7.457, 12.624], [7.486, 9.226, 10.285], [10.41, 6.859, 5.024], [6.297, 7.485, 11.965], [3.802, 6.824, 6.2], [7.948, 2.471, 10.004], [9.294, 2.764, 6.089], [8.073, 4.906, 9.11], [5.089, 1.95, 5.817], [6.505, 6.292, 10.86], [2.803, 4.085, 9.416], [7.906, 3.385, 8.69], [1.75, 4.063, 14.185], [3.947, 0.714, 7.719], [5.52, 10.064, 11.824], [9.305, 6.053, 7.24], [10.255, 1.487, 9.747], [6.349, 5.993, 7.195], [2.642, 5.857, 12.506], [6.851, 8.979, 11.784], [7.565, 9.588, 8.689], [6.233, 4.165, 5.258], [1.282, 7.941, 11.795], [6.339, 5.727, 5.589], [6.504, 0.295, 8.463], [4.966, 0.578, 8.972], [1.107, 9.506, 11.435], [2.498, 0.951, 5.574], [7.126, 8.416, 7.67], [6.422, 2.822, 6.126], [9.533, 4.225, 5.364], [2.558, 7.933, 14.166], [5.898, 7.001, 9.482], [5.785, 4.888, 11.064], [4.286, 9.76, 9.677], [5.906, 7.376, 7.9], [2.301, 2.434, 18.79], [8.992, 2.65, 18.806], [5.776, 6.204, 17.52], [9.217, 7.609, 22.358], [5.706, 0.673, 18.253], [2.214, 8.863, 20.773], [8.201, 7.576, 18.39], [2.217, 0.888, 20.968], [3.966, 10.275, 21.257], [5.716, 8.863, 20.775], [9.253, 5.849, 18.214], [0.469, 6.459, 22.781], [3.966, 3.652, 22.728], [9.216, 6.136, 20.971], [0.466, 8.899, 22.73], [5.715, 3.613, 20.772], [7.462, 3.651, 22.727], [7.466, 8.902, 22.733], [3.968, 1.212, 22.782], [10.263, 8.178, 14.337], [5.694, 9.247, 17.422], [1.135, 7.582, 18.184], [3.966, 5.024, 21.257], [0.466, 10.274, 21.259], [0.219, 2.347, 15.446], [6.175, 1.84, 13.583], [0.467, 3.651, 22.726], [7.465, 1.212, 22.786], [2.217, 3.614, 20.772], [2.504, 9.032, 16.54], [0.386, 2.29, 19.19], [3.967, 6.461, 22.784], [3.693, 7.583, 18.777], [9.215, 8.863, 20.775], [5.718, 0.888, 20.967], [10.69, 0.656, 16.503], [3.982, 4.913, 19.181], [5.715, 6.138, 20.968], [3.194, 3.434, 12.072], [7.466, 10.274, 21.261], [9.049, 10.604, 14.876], [2.218, 7.608, 22.355], [5.706, 3.962, 18.513], [9.122, 0.871, 17.725], [5.002, 2.462, 15.016], [9.215, 0.887, 20.972], [7.353, 10.15, 19.195], [5.717, 2.359, 22.355], [6.96, 2.292, 18.63], [9.216, 2.36, 22.357], [5.716, 7.609, 22.357], [7.465, 6.462, 22.781], [4.0, 10.279, 19.179], [0.984, 7.752, 15.912], [7.595, 4.852, 19.119], [0.467, 1.212, 22.782], [2.217, 2.361, 22.355], [10.285, 6.119, 16.411], [0.479, 9.964, 19.238], [2.316, 9.276, 18.528], [7.465, 5.025, 21.257], [10.213, 9.158, 16.819], [0.467, 5.025, 21.256], [4.396, 2.284, 18.562], [0.427, 5.332, 19.187], [5.323, 9.244, 14.49], [9.152, 9.376, 18.581], [2.219, 6.139, 20.965], [2.32, 5.967, 18.446], [3.962, 8.902, 22.727], [9.215, 3.613, 20.773], [5.709, 7.855, 18.668], [2.074, 3.952, 17.566], [3.326, 1.461, 14.604], [4.358, 4.517, 14.226], [3.828, 8.041, 11.755], [6.961, 10.424, 14.63], [6.724, 1.667, 11.584], [3.471, 9.806, 14.918], [1.404, 1.917, 13.74], [9.96, 4.031, 10.756], [1.554, 3.732, 10.896], [4.424, 3.684, 10.496], [5.845, 1.129, 16.235], [1.012, 10.44, 14.612], [2.558, 6.203, 16.394], [5.353, 3.831, 16.509], [0.632, 4.24, 16.058], [4.519, 5.714, 15.974], [1.948, 0.86, 17.551], [7.818, 9.531, 12.905]]}, "run_times": ["melt and quench of 2 cells with the learned potential PET-MAD, 64 runs (163 atoms): 2,043 to 5,865 s each on 4 vCPUs (AMD EPYC, Intel Xeon).", "r²SCAN relaxation, 128 runs (163 atoms): 87 to 713 s each on 16 vCPUs (AMD EPYC, Intel Xeon).", "HSE06 single point, 4 runs (163 atoms): 634 to 851 s each on 16 vCPUs (AMD EPYC, Intel Xeon)."]}